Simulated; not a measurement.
{"material": "Sn(100) on TiSi₂(010) (C54 structure)", "family": "metal films on silicides and a germanide", "design": {"metal": "Sn(100)", "substrate": "TiSi2(010)"}, "interface": "Sn(100) on TiSi₂(010) (C54 structure)", "metal_structure": "β-tin", "model": "A clean film on a clean face, at 0 K. It is strained to a common cell with at least six of its atoms to a layer, and never to a smaller one or a multiple of that, even where the two lattices match, so it usually meets the face at many different sites. The work of adhesion is the work to part them, or twice the metal's surface energy if that is less. The contact angle follows from it by the Young–Dupré equation.", "method": "r²SCAN+rVV10 with PAW at 450 eV, in the DFT code. The learned potential PET-MAD searched for the face's reconstruction and the film's placing, and DFT relaxed the lowest that it found, with the ceramic's lower half held and the film's outer layers rigid. There is no dipole correction. Each material's crystal and surface energy, and an insulator's band edges, were calculated once beforehand, and aren't among this design's timed runs.", "check_against_measurements": {"summary": "No measurement of wetting was found for these crystals, so the values are unchecked. On insulating oxides and halides, the same method's changes were 0.73 J/m² off, against 0.84 for predicting none.", "properties": {}}, "known_limit": "The work to part is the strained film's, while the metal's surface energy is the unstrained one. The contact angle, the cap on the work of adhesion and any interface energy therefore mix the two, and may be biased where the strain changes the film's area by over 5%, as it does in this cell. The size of that bias wasn't calculated.", "work_of_adhesion_J_per_m2": 1.19, "work_to_part_J_per_m2": 1.46, "work_to_part_before_sides_relax_J_per_m2": 1.68, "work_to_part_by_PET_MAD_J_per_m2": 1.11, "given_back_as_sides_relax_J_per_m2": {"film": 0.11, "ceramic": 0.11}, "contact_angle_degrees": 0, "metal_surface_energy_J_per_m2": 0.59, "ceramic_surface_energy_mean_of_both_faces_J_per_m2": 2.17, "first_layer_above_highest_ceramic_atom_angstrom": 2.12, "first_layer_to_nearest_ceramic_atom": {"Sn–Si": {"least_angstrom": 2.64, "mean_angstrom": 2.84, "film_atoms": 14, "film_atoms_near_the_least": 11, "near_means_within_angstrom": 0.35}, "Sn–Ti": {"least_angstrom": 2.87, "mean_angstrom": 3.18, "film_atoms": 14, "film_atoms_near_the_least": 9, "near_means_within_angstrom": 0.35}}, "in_the_top_angstrom_of_a_cell_of_the_bare_face": "1 Si and 1 Ti", "area_angstrom2": 121.9, "film_principal_strains": [-0.0084, -0.0517], "angle_as_laid_between_film_shortest_in_plane_bond_and_face_shortest_repeat_degrees": 63.7, "k_mesh": [3, 2, 1], "crystals": ["TiSi₂ is indexed in Fddd, with a = 4.771 Å, b = 8.210 Å, c = 8.514 Å, as DFT relaxed it. It started from the Crystallography Open Database's entry 1532210, which PET-MAD relaxed first."], "structure_relaxed_by_PET_MAD": {"cell_angstrom": [[-7.156, 4.257, 0.0], [-7.156, -12.771, 0.0], [0.0, 0.0, 29.479]], "elements": ["Si", "Si", "Si", "Si", "Si", "Si", "Ti", "Ti", "Ti", "Ti", "Ti", "Ti", "Si", "Si", "Si", "Si", "Si", "Si", "Si", "Si", "Si", "Si", "Si", "Si", "Ti", "Ti", "Ti", "Ti", "Ti", "Ti", "Si", "Si", "Si", "Si", "Si", "Si", "Si", "Si", "Si", "Si", "Si", "Si", "Ti", "Ti", "Ti", "Ti", "Ti", "Ti", "Si", "Si", "Si", "Si", "Si", "Si", "Si", "Si", "Si", "Si", "Si", "Si", "Ti", "Ti", "Ti", "Ti", "Ti", "Ti", "Si", "Si", "Si", "Si", "Si", "Si", "Sn", "Sn", "Sn", "Sn", "Sn", "Sn", "Sn", "Sn", "Sn", "Sn", "Sn", "Sn", "Sn", "Sn", "Sn", "Sn", "Sn", "Sn", "Sn", "Sn", "Sn", "Sn", "Sn", "Sn", "Sn", "Sn", "Sn", "Sn", "Sn", "Sn", "Sn", "Sn", "Sn", "Sn", "Sn", "Sn", "Sn", "Sn", "Sn", "Sn", "Sn", "Sn", "Sn", "Sn", "Sn", "Sn", "Sn", "Sn", "Sn", "Sn", "Sn", "Sn", "Sn", "Sn", "Sn", "Sn"], "positions_angstrom": [[-6.954, -8.735, 5.5], [-9.339, -4.478, 5.5], [-4.568, -4.478, 5.5], [-6.954, -0.221, 5.5], [-2.183, -0.221, 5.5], [-11.724, -8.735, 5.5], [-10.771, -6.438, 6.058], [-6.001, -6.438, 6.058], [-8.386, -2.182, 6.058], [-3.615, -2.182, 6.058], [-6.001, 2.076, 6.058], [-8.386, -10.695, 6.058], [-9.482, -8.51, 6.697], [-11.867, -4.253, 6.697], [-7.096, -4.253, 6.697], [-9.482, 0.004, 6.697], [-4.711, 0.004, 6.697], [-14.252, -8.51, 6.697], [-8.389, -6.346, 7.199], [-3.618, -6.346, 7.199], [-6.004, -2.089, 7.199], [-1.233, -2.089, 7.199], [-10.774, -10.603, 7.199], [-6.004, -10.603, 7.199], [-7.184, -8.492, 8.166], [-9.569, -4.235, 8.166], [-4.798, -4.235, 8.166], [-7.184, 0.022, 8.166], [-2.413, 0.022, 8.166], [-11.954, -8.492, 8.166], [-10.734, -6.385, 8.786], [-5.963, -6.385, 8.786], [-8.349, -2.128, 8.786], [-3.578, -2.128, 8.786], [-5.963, 2.128, 8.786], [-8.349, -10.642, 8.786], [-9.552, -8.512, 9.347], [-4.797, -8.516, 9.378], [-7.172, -4.245, 9.372], [-2.396, -4.255, 9.347], [-4.796, -0.002, 9.378], [-0.016, 0.012, 9.373], [-8.357, -6.378, 10.04], [-3.58, -6.386, 10.011], [-5.986, -2.116, 10.116], [-1.201, -2.121, 10.042], [-10.736, -10.642, 10.015], [-5.986, -10.63, 10.111], [-7.171, -8.501, 10.963], [-9.555, -4.209, 11.044], [-4.792, -4.306, 10.885], [-7.172, 0.014, 10.964], [-2.395, 0.052, 11.044], [-11.945, -8.556, 10.896], [-10.652, -6.32, 11.245], [-5.994, -6.388, 11.374], [-8.344, -2.101, 11.376], [-3.488, -2.053, 11.239], [-5.985, 2.127, 11.368], [-8.34, -10.617, 11.377], [-9.588, -8.502, 12.198], [-11.982, -4.291, 12.27], [-7.17, -4.238, 12.241], [-9.598, 0.012, 12.193], [-4.824, -0.034, 12.273], [-7.173, 4.267, 12.255], [-8.302, -6.424, 12.651], [-10.872, -2.081, 12.547], [-5.198, -2.687, 12.683], [-8.261, 2.052, 12.656], [-3.714, 2.18, 12.556], [-12.398, -6.917, 12.682], [-17.236, -3.762, 15.012], [-13.005, -8.857, 14.916], [-16.099, -9.275, 14.918], [-15.318, -14.84, 14.17], [-19.206, -9.968, 15.108], [-18.226, -15.489, 15.119], [-14.148, -3.597, 14.595], [-11.966, -5.677, 15.088], [-15.287, -6.354, 14.176], [-18.165, -6.991, 15.129], [-17.202, -12.254, 15.01], [-14.099, -12.064, 14.67], [-20.151, -13.076, 14.913], [-23.214, -13.492, 14.919], [-9.083, -5.142, 18.062], [-12.217, -5.724, 18.067], [-15.252, -6.352, 18.092], [-14.206, -11.857, 17.947], [-18.346, -6.96, 18.142], [-17.257, -12.469, 17.979], [-20.346, -13.024, 17.962], [-16.961, -3.865, 17.954], [-12.896, -8.689, 17.983], [-15.912, -9.312, 18.017], [-14.91, -14.806, 18.094], [-18.966, -9.933, 18.105], [-17.957, -15.423, 18.133], [-13.918, -3.229, 17.981], [-17.501, -3.965, 21.045], [-13.412, -8.83, 21.045], [-16.479, -9.438, 21.045], [-15.457, -14.912, 21.045], [-19.546, -10.046, 21.045], [-18.524, -15.52, 21.045], [-14.434, -3.357, 21.045], [-11.623, -5.637, 21.045], [-14.69, -6.246, 21.045], [-17.757, -6.854, 21.045], [-16.735, -12.327, 21.045], [-13.668, -11.719, 21.045], [-19.802, -12.935, 21.045], [-22.868, -13.543, 21.045], [-9.323, -5.181, 23.979], [-12.39, -5.789, 23.979], [-15.457, -6.398, 23.979], [-14.434, -11.871, 23.979], [-18.524, -7.006, 23.979], [-17.501, -12.479, 23.979], [-20.568, -13.087, 23.979], [-16.735, -3.813, 23.979], [-12.646, -8.678, 23.979], [-15.712, -9.286, 23.979], [-14.69, -14.759, 23.979], [-18.779, -9.894, 23.979], [-17.757, -15.368, 23.979], [-13.668, -3.205, 23.979]]}, "structure_relaxed_by_DFT": {"cell_angstrom": [[-7.156, 4.257, 0.0], [-7.156, -12.771, 0.0], [0.0, 0.0, 29.479]], "elements": ["Si", "Si", "Si", "Si", "Si", "Si", "Ti", "Ti", "Ti", "Ti", "Ti", "Ti", "Si", "Si", "Si", "Si", "Si", "Si", "Si", "Si", "Si", "Si", "Si", "Si", "Ti", "Ti", "Ti", "Ti", "Ti", "Ti", "Si", "Si", "Si", "Si", "Si", "Si", "Si", "Si", "Si", "Si", "Si", "Si", "Ti", "Ti", "Ti", "Ti", "Ti", "Ti", "Si", "Si", "Si", "Si", "Si", "Si", "Si", "Si", "Si", "Si", "Si", "Si", "Ti", "Ti", "Ti", "Ti", "Ti", "Ti", "Si", "Si", "Si", "Si", "Si", "Si", "Sn", "Sn", "Sn", "Sn", "Sn", "Sn", "Sn", "Sn", "Sn", "Sn", "Sn", "Sn", "Sn", "Sn", "Sn", "Sn", "Sn", "Sn", "Sn", "Sn", "Sn", "Sn", "Sn", "Sn", "Sn", "Sn", "Sn", "Sn", "Sn", "Sn", "Sn", "Sn", "Sn", "Sn", "Sn", "Sn", "Sn", "Sn", "Sn", "Sn", "Sn", "Sn", "Sn", "Sn", "Sn", "Sn", "Sn", "Sn", "Sn", "Sn", "Sn", "Sn", "Sn", "Sn", "Sn", "Sn"], "positions_angstrom": [[-6.954, -8.735, 5.5], [-9.339, -4.478, 5.5], [-4.568, -4.478, 5.5], [-6.954, -0.221, 5.5], [-2.183, -0.221, 5.5], [-11.724, -8.735, 5.5], [-10.771, -6.438, 6.058], [-6.001, -6.438, 6.058], [-8.386, -2.182, 6.058], [-3.615, -2.182, 6.058], [-6.001, 2.076, 6.058], [-8.386, -10.695, 6.058], [-9.482, -8.51, 6.697], [-11.867, -4.253, 6.697], [-7.096, -4.253, 6.697], [-9.482, 0.004, 6.697], [-4.711, 0.004, 6.697], [-14.252, -8.51, 6.697], [-8.389, -6.346, 7.199], [-3.618, -6.346, 7.199], [-6.004, -2.089, 7.199], [-1.233, -2.089, 7.199], [-10.774, -10.603, 7.199], [-6.004, -10.603, 7.199], [-7.184, -8.492, 8.166], [-9.569, -4.235, 8.166], [-4.798, -4.235, 8.166], [-7.184, 0.022, 8.166], [-2.413, 0.022, 8.166], [-11.954, -8.492, 8.166], [-10.734, -6.385, 8.786], [-5.963, -6.385, 8.786], [-8.349, -2.128, 8.786], [-3.578, -2.128, 8.786], [-5.963, 2.128, 8.786], [-8.349, -10.642, 8.786], [-9.552, -8.505, 9.355], [-4.791, -8.518, 9.396], [-7.171, -4.246, 9.381], [-2.396, -4.246, 9.351], [-4.785, -0.006, 9.396], [-0.014, 0.008, 9.382], [-8.359, -6.377, 10.059], [-3.576, -6.386, 9.988], [-5.977, -2.116, 10.15], [-1.2, -2.119, 10.072], [-10.728, -10.647, 10.004], [-5.979, -10.63, 10.135], [-7.165, -8.499, 10.908], [-9.548, -4.192, 11.024], [-4.858, -4.364, 10.822], [-7.169, 0.01, 10.938], [-2.369, 0.072, 11.023], [-11.988, -8.593, 10.842], [-10.637, -6.291, 11.257], [-6.008, -6.415, 11.504], [-8.343, -2.104, 11.435], [-3.455, -2.019, 11.248], [-5.95, 2.106, 11.434], [-8.332, -10.617, 11.452], [-9.613, -8.479, 12.119], [-11.978, -4.338, 12.23], [-7.163, -4.229, 12.253], [-9.654, 0.006, 12.097], [-4.79, -0.068, 12.246], [-7.167, 4.248, 12.298], [-8.29, -6.445, 12.704], [-10.879, -2.114, 12.544], [-5.039, -2.825, 12.688], [-8.051, 1.834, 12.732], [-3.719, 2.192, 12.567], [-12.226, -7.088, 12.729], [-17.346, -3.905, 14.914], [-13.152, -8.856, 15.004], [-16.322, -9.264, 14.692], [-15.351, -14.72, 14.276], [-19.424, -9.941, 15.058], [-18.327, -15.45, 15.107], [-14.17, -3.54, 14.716], [-11.883, -5.598, 15.024], [-15.186, -6.318, 14.287], [-18.129, -6.927, 15.158], [-17.095, -12.233, 14.9], [-13.963, -11.775, 15.054], [-20.128, -13.016, 14.934], [-23.202, -13.383, 14.824], [-9.162, -5.162, 17.896], [-12.279, -5.725, 17.94], [-15.337, -6.36, 17.896], [-14.349, -11.868, 18.0], [-18.472, -6.944, 18.073], [-17.361, -12.447, 17.873], [-20.424, -13.042, 17.905], [-16.941, -3.854, 17.861], [-12.864, -8.651, 17.932], [-15.896, -9.288, 17.761], [-14.906, -14.806, 17.889], [-18.92, -9.906, 17.985], [-17.908, -15.382, 18.039], [-13.907, -3.22, 17.881], [-17.524, -3.963, 20.916], [-13.435, -8.828, 20.916], [-16.502, -9.436, 20.916], [-15.48, -14.909, 20.916], [-19.569, -10.044, 20.916], [-18.547, -15.517, 20.916], [-14.458, -3.355, 20.916], [-11.646, -5.635, 20.916], [-14.713, -6.243, 20.916], [-17.78, -6.851, 20.916], [-16.758, -12.325, 20.916], [-13.691, -11.716, 20.916], [-19.825, -12.933, 20.916], [-22.892, -13.541, 20.916], [-9.346, -5.179, 23.85], [-12.413, -5.787, 23.85], [-15.48, -6.395, 23.85], [-14.458, -11.868, 23.85], [-18.547, -7.003, 23.85], [-17.524, -12.477, 23.85], [-20.591, -13.085, 23.85], [-16.758, -3.811, 23.85], [-12.669, -8.676, 23.85], [-15.736, -9.284, 23.85], [-14.713, -14.757, 23.85], [-18.802, -9.892, 23.85], [-17.78, -15.365, 23.85], [-13.691, -3.202, 23.85]]}, "work_of_adhesion_is_capped": "The calculated work to part is larger than the metal's own work of cohesion, so the work of adhesion is the latter. The work to part is the interface's, and a margin of under about 0.1 J/m² doesn't settle which would break first.", "run_times": ["search of a film's placings with PET-MAD (128 atoms): 109 s on 16 vCPUs (AMD EPYC).", "r²SCAN+rVV10 relaxation of a slab, 5 runs (56 to 128 atoms): 39 to 837 s each on 16 vCPUs (AMD EPYC)."]}